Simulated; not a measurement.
{"material": "amorphous SiO₂/largely crystalline HfO₂ with an oxide layer of 50% Gd and 50% Nb", "family": "dipole layers between amorphous silica and largely crystalline hafnia", "design": {"dopant": "Nb", "codopant": "Gd", "share": 50}, "added_cations_1e14_per_cm2": {"Gd": 3.63, "Nb": 3.63}, "method": "Learned potentials made this structure. NEP89 quenched the two films, and PET-MAD relaxed them, and then, with every mass set to 25 u, melted the middle of the stack at 5000 K, held it at 3200 K for 4.5 ps, cooled it to 1400 K in 9 ps and then to 100 K, and relaxed it. r²SCAN in VASP at 420 eV (PAW, Γ point, dipole correction) then relaxed it for up to 12 steps, towards 0.12 eV/Å. Atoms tagged 0 stayed where the potentials put them, and those tagged 2 moved as one body. A threshold shift is the vacuum step of a blank, which is the same stack with a layer of HfO₂, less this stack's. The learned potential is poor for open 4f shells, so it melted Y in place of Gd, and only the DFT relaxation tells the two apart. There Gd is trivalent, with its 4f electrons held in the core, so their levels are left out of the gap. Our DFT code has no PAW file of Eu, Gd or Yb with 4f in the core, so VASP calculated these cells. The undoped ones are our DFT code's.", "check_against_measurements": "This method missed its check: for six elements, differences between mean shifts were 0.32 V off, where 0.25 was allowed and predicting no change gives 0.44. That supports a large change's direction, and not its size. The other quantities are unchecked. Measured with Gd alone, in other stacks: about −0.35 V from a cap of unknown dose, though +0.11 V without the gate's silicon overlayer (Caraveo-Frescas et al., Applied Physics Letters, 2012). No measured shift was compared for Nb.", "limits": "There is no silicon channel, gate metal or fixed charge, and the layer was put at the interface by hand. The potentials have no explicit long-range electrostatics. PET-MAD's energies favour large dipoles more than r²SCAN's do, so it probably exaggerates differences between layers. The slab's free faces can set its gap. The melt's height is fixed by an assumed volume for each oxide, which the added thickness mostly repeats.", "note": "This is one small glass. Its step scatters from glass to glass by 0.6 to 1.2 V, depending on the layer, so only the mean of many is a prediction. A state's shares are of its weight inside VASP's PAW spheres, and another division would give other shares.", "zero_of_the_shifts": "The blank only adds HfO₂ to HfO₂, which should shift nothing, yet its vacuum step lies 0.26 ± 0.05 V from that of the stack with no layer, for an unknown cause. So the zero of these shifts is unsure by about that much, and those from the blank were mostly more negative than the measured ones. This layer's mean shift is negative from the blank and positive from the stack with no layer, so the calculation doesn't show which way it moves a threshold.", "threshold_shift_of_all_cells_V": {"mean": -0.213, "standard_error": 0.074, "cells": 127, "mean_from_the_stack_with_no_layer": 0.05}, "r2SCAN": {"vacuum_step_hafnia_less_silica_eV": -1.203, "slab_gap_eV": 3.053, "highest_filled_state_shares": {"O": 0.93, "Si": 0.0, "Hf": 0.02, "Nb": 0.01, "Gd": 0.03}, "lowest_empty_state_shares": {"O": 0.14, "Si": 0.0, "Hf": 0.07, "Nb": 0.78, "Gd": 0.01}, "threshold_shift_V": -0.063, "largest_force_left_eV_per_angstrom": 0.172, "dopants": {"Gd": {"effective_coordination_number": 5.65, "oxygen_bond_angstrom": 2.296, "share_of_its_oxygens_on_Si": 0.32, "share_of_its_oxygens_on_Hf": 0.73}, "Nb": {"effective_coordination_number": 5.35, "oxygen_bond_angstrom": 1.982, "share_of_its_oxygens_on_Si": 0.2, "share_of_its_oxygens_on_Hf": 0.65}}, "Si_O_Si_bridges": 43, "oxygens_on_one_Si": 10, "O_O_bonds": 0}, "structure_from_the_learned_potentials": {"cell_angstrom": [10.5, 10.5, 29.0], "elements": "O O Si O O O O O O Si Si O Si Si Si O O O Si O O O Si O O O Si Si O O Si O O O Si O Si O O Si O O O O O Si O Si O Si Si O O Si Si Si O O O O O Si O O O O Si Si O O O O Hf O O Hf Hf O O Hf O O O Hf O O O O O O O O O Hf O O O Hf Hf O O Hf O Hf O O Hf O Hf O Hf O O O Hf O Hf Hf O O O O O Hf Hf O Hf Hf Hf Hf O O O O O O Hf O O O O Hf O O Nb O O O Nb O O Gd Gd Gd O O O O O O Gd Nb O O Nb O O O", "tags": "011110111000001011111011111000010110111000100010011000110110111011010101211221211111222112112222112221111222212121111222221121121111112211222222111111111111111111111111", "positions_angstrom": [[4.499, 5.243, 7.928], [2.239, 2.415, 9.31], [6.999, 3.932, 10.992], [0.181, 0.677, 14.444], [4.67, 6.667, 10.117], [5.368, 9.921, 7.758], [6.135, 3.41, 12.241], [9.863, 1.322, 11.86], [10.193, 5.843, 10.563], [0.792, 3.009, 8.579], [7.914, 2.068, 6.304], [8.447, 5.785, 8.438], [2.76, 0.124, 5.564], [0.438, 2.083, 5.794], [8.67, 6.272, 10.052], [2.792, 8.955, 5.151], [1.95, 2.657, 13.424], [8.457, 7.886, 10.387], [10.496, 5.46, 12.134], [7.135, 10.064, 12.058], [5.517, 4.099, 16.492], [0.823, 3.657, 5.409], [4.696, 8.296, 10.382], [8.505, 0.089, 9.951], [10.037, 6.777, 13.04], [7.797, 5.372, 11.114], [3.734, 2.4, 10.043], [3.788, 9.513, 7.952], [1.086, 4.467, 7.86], [6.609, 2.054, 5.299], [2.963, 7.455, 5.982], [6.216, 4.376, 9.62], [4.731, 3.863, 5.674], [9.653, 4.272, 12.825], [4.802, 5.148, 9.503], [4.02, 1.155, 5.146], [2.958, 1.477, 12.994], [4.194, 8.589, 11.897], [6.18, 8.853, 10.052], [8.201, 5.135, 6.981], [9.337, 1.757, 5.551], [6.716, 5.608, 6.412], [2.23, 0.993, 16.119], [8.079, 3.522, 7.009], [2.84, 0.066, 7.183], [6.01, 0.874, 8.174], [3.863, 4.033, 10.195], [5.057, 2.26, 5.832], [9.622, 5.495, 6.211], [2.033, 4.26, 13.766], [7.624, 9.332, 10.701], [3.342, 8.028, 7.459], [1.396, 0.926, 5.104], [5.08, 5.308, 6.399], [2.906, 8.958, 12.792], [0.164, 8.247, 13.237], [7.493, 1.018, 7.495], [5.152, 1.412, 9.641], [0.972, 4.656, 14.961], [1.676, 6.366, 5.998], [3.661, 1.817, 11.573], [9.092, 1.577, 10.452], [10.085, 2.542, 9.549], [4.261, 6.503, 5.601], [3.644, 9.234, 9.543], [1.577, 5.114, 12.431], [0.707, 5.04, 6.348], [9.567, 0.522, 13.236], [0.707, 1.94, 7.376], [2.349, 10.485, 12.798], [5.08, 1.998, 7.445], [7.832, 2.567, 10.627], [9.184, 4.77, 22.357], [5.705, 10.323, 20.183], [9.455, 10.001, 16.574], [3.933, 2.183, 23.463], [7.433, 2.184, 23.465], [3.883, 10.364, 18.311], [5.682, 6.132, 23.838], [2.224, 9.034, 18.662], [2.262, 2.316, 19.841], [7.447, 7.932, 18.203], [2.196, 8.913, 16.582], [9.138, 9.071, 18.488], [0.429, 8.906, 22.081], [9.185, 3.328, 23.887], [3.932, 8.906, 22.078], [9.138, 2.346, 19.933], [5.657, 2.442, 19.962], [3.937, 6.184, 21.879], [7.329, 5.032, 18.298], [4.106, 4.93, 18.386], [7.427, 8.904, 22.08], [9.177, 10.018, 22.364], [7.431, 6.186, 21.879], [9.178, 0.884, 23.837], [2.137, 5.058, 20.153], [0.399, 6.393, 19.759], [5.68, 10.022, 22.367], [7.437, 3.656, 22.071], [2.182, 3.325, 23.88], [0.469, 1.269, 19.729], [5.108, 9.417, 16.431], [4.312, 0.868, 16.262], [9.208, 5.042, 20.142], [0.433, 6.186, 21.878], [5.685, 4.772, 22.356], [5.681, 0.887, 23.843], [0.429, 7.429, 23.467], [0.703, 10.403, 18.208], [3.931, 7.43, 23.467], [3.412, 8.533, 14.284], [9.177, 8.574, 23.892], [5.726, 5.028, 20.218], [9.136, 4.527, 14.765], [0.379, 7.861, 18.18], [7.453, 6.476, 19.758], [0.431, 2.182, 23.461], [2.18, 6.13, 23.834], [3.935, 3.654, 22.069], [2.181, 0.883, 23.834], [0.429, 0.935, 21.878], [5.67, 7.564, 19.97], [7.416, 1.239, 19.777], [7.427, 7.43, 23.468], [9.181, 7.579, 19.996], [9.185, 3.761, 18.368], [2.18, 10.017, 22.362], [5.721, 9.052, 18.508], [3.933, 6.378, 19.787], [0.527, 8.505, 14.816], [9.192, 10.313, 20.112], [2.199, 10.317, 20.273], [9.192, 6.128, 15.769], [3.938, 0.935, 21.88], [2.18, 8.573, 23.89], [3.946, 1.238, 19.774], [7.345, 2.556, 18.139], [7.428, 0.936, 21.881], [0.433, 3.655, 22.067], [5.678, 8.577, 23.896], [2.184, 4.769, 22.356], [9.181, 6.132, 23.836], [5.683, 3.33, 23.882], [5.402, 4.91, 14.901], [7.374, 10.453, 18.184], [4.244, 2.327, 17.85], [2.203, 7.538, 19.991], [0.823, 10.241, 15.97], [4.005, 7.788, 18.128], [8.26, 1.142, 13.98], [2.175, 3.782, 18.213], [0.658, 6.658, 16.214], [6.24, 1.341, 13.03], [9.033, 3.244, 16.294], [9.665, 9.439, 12.818], [4.144, 1.264, 14.091], [0.334, 2.572, 18.168], [3.636, 4.531, 14.127], [2.86, 6.332, 16.23], [8.027, 1.262, 16.25], [5.743, 3.854, 18.524], [5.387, 6.736, 15.313], [7.119, 4.623, 14.356], [3.9, 7.809, 15.952], [1.562, 8.157, 12.399], [6.064, 1.418, 15.542], [0.346, 5.193, 18.072]]}, "structure_after_r2SCAN": {"cell_angstrom": [10.5, 10.5, 29.0], "elements": "O O Si O O O O O O Si Si O Si Si Si O O O Si O O O Si O O O Si Si O O Si O O O Si O Si O O Si O O O O O Si O Si O Si Si O O Si Si Si O O O O O Si O O O O Si Si O O O O Hf O O Hf Hf O O Hf O O O Hf O O O O O O O O O Hf O O O Hf Hf O O Hf O Hf O O Hf O Hf O Hf O O O Hf O Hf Hf O O O O O Hf Hf O Hf Hf Hf Hf O O O O O O Hf O O O O Hf O O Nb O O O Nb O O Gd Gd Gd O O O O O O Gd Nb O O Nb O O O", "tags": "011110111000001011111011111000010110111000100010011000110110111011010101211221211111222112112222112221111222212121111222221121121111112211222222111111111111111111111111", "positions_angstrom": [[4.499, 5.243, 7.928], [2.226, 2.419, 9.325], [7.111, 4.02, 11.086], [0.474, 0.721, 14.305], [4.826, 6.665, 10.086], [5.368, 9.921, 7.758], [6.192, 3.674, 12.39], [10.198, 1.309, 11.649], [10.374, 5.836, 10.371], [0.792, 3.009, 8.579], [7.914, 2.068, 6.304], [8.447, 5.785, 8.438], [2.76, 0.124, 5.564], [0.438, 2.083, 5.794], [8.826, 6.276, 9.988], [2.792, 8.955, 5.151], [2.217, 2.652, 13.357], [8.64, 7.892, 10.292], [10.82, 5.432, 11.904], [7.31, 9.912, 12.002], [5.995, 3.964, 16.074], [0.823, 3.657, 5.409], [4.885, 8.302, 10.288], [8.566, 0.158, 9.903], [10.39, 6.761, 12.822], [7.991, 5.397, 11.103], [3.764, 2.388, 9.996], [3.788, 9.513, 7.952], [1.086, 4.467, 7.86], [6.609, 2.054, 5.299], [2.963, 7.455, 5.982], [6.307, 4.362, 9.698], [4.731, 3.863, 5.674], [10.034, 4.228, 12.601], [4.885, 5.135, 9.49], [4.02, 1.155, 5.146], [3.22, 1.456, 12.976], [4.529, 8.674, 11.817], [6.358, 8.846, 9.883], [8.201, 5.135, 6.981], [9.337, 1.757, 5.551], [6.716, 5.608, 6.412], [2.72, 0.966, 15.88], [8.079, 3.522, 7.009], [2.84, 0.066, 7.183], [6.01, 0.874, 8.174], [3.936, 4.007, 10.152], [5.057, 2.26, 5.832], [9.622, 5.495, 6.211], [2.395, 4.284, 13.503], [7.779, 9.306, 10.594], [3.342, 8.028, 7.459], [1.396, 0.926, 5.104], [5.08, 5.308, 6.399], [3.201, 8.897, 12.687], [0.499, 8.242, 12.988], [7.493, 1.018, 7.495], [5.234, 1.421, 9.624], [1.373, 4.753, 14.702], [1.676, 6.366, 5.998], [3.745, 1.745, 11.48], [9.17, 1.62, 10.435], [9.978, 2.678, 9.468], [4.261, 6.503, 5.601], [3.731, 9.21, 9.543], [1.913, 5.094, 12.139], [0.707, 5.04, 6.348], [9.95, 0.521, 13.044], [0.707, 1.94, 7.376], [2.665, 10.422, 12.939], [5.08, 1.998, 7.445], [7.871, 2.523, 10.943], [9.719, 4.759, 22.04], [6.217, 10.293, 19.894], [9.936, 9.882, 16.382], [4.467, 2.172, 23.146], [7.967, 2.173, 23.148], [4.403, 10.312, 18.03], [6.216, 6.121, 23.521], [2.745, 8.996, 18.403], [2.8, 2.29, 19.472], [7.942, 7.872, 17.934], [2.652, 8.821, 16.338], [9.609, 9.002, 18.252], [0.963, 8.895, 21.764], [9.72, 3.317, 23.57], [4.467, 8.894, 21.761], [9.664, 2.306, 19.636], [6.183, 2.404, 19.652], [4.471, 6.173, 21.562], [7.867, 4.986, 17.973], [4.66, 4.891, 18.091], [7.962, 8.893, 21.763], [9.712, 10.007, 22.048], [7.965, 6.175, 21.562], [9.713, 0.873, 23.52], [2.678, 5.034, 19.839], [0.923, 6.364, 19.478], [6.215, 10.011, 22.05], [7.972, 3.644, 21.754], [2.716, 3.314, 23.564], [1.007, 1.263, 19.42], [5.573, 9.286, 16.152], [4.798, 0.77, 16.038], [9.721, 5.004, 19.858], [0.968, 6.175, 21.561], [6.22, 4.761, 22.039], [6.216, 0.876, 23.527], [0.964, 7.418, 23.15], [1.259, 10.4, 17.922], [4.466, 7.419, 23.15], [3.679, 8.237, 14.084], [9.711, 8.563, 23.575], [6.275, 4.998, 19.916], [9.653, 4.583, 14.588], [0.894, 7.868, 17.996], [7.957, 6.416, 19.456], [0.966, 2.171, 23.144], [2.715, 6.119, 23.517], [4.47, 3.643, 21.752], [2.716, 0.872, 23.517], [0.963, 0.924, 21.561], [6.189, 7.525, 19.689], [7.943, 1.207, 19.483], [7.962, 7.418, 23.152], [9.674, 7.519, 19.724], [9.713, 3.731, 18.092], [2.715, 10.006, 22.045], [6.235, 9.0, 18.243], [4.454, 6.332, 19.493], [0.939, 8.524, 14.535], [9.72, 10.284, 19.824], [2.732, 10.301, 19.981], [9.66, 6.172, 15.611], [4.473, 0.924, 21.563], [2.715, 8.562, 23.573], [4.469, 1.216, 19.474], [7.9, 2.486, 17.845], [7.963, 0.924, 21.564], [0.968, 3.644, 21.75], [6.212, 8.566, 23.579], [2.719, 4.758, 22.039], [9.716, 6.121, 23.519], [6.218, 3.319, 23.565], [5.896, 4.727, 14.4], [7.867, 10.39, 17.929], [4.792, 2.245, 17.543], [2.734, 7.503, 19.717], [1.307, 10.203, 15.754], [4.525, 7.739, 17.888], [8.608, 1.138, 13.696], [2.69, 3.789, 17.8], [1.148, 6.721, 15.988], [6.565, 1.276, 12.888], [9.542, 3.251, 16.043], [9.993, 9.442, 12.606], [4.512, 1.33, 13.959], [0.836, 2.536, 17.862], [3.96, 4.545, 13.842], [3.327, 6.172, 16.18], [8.581, 1.208, 15.978], [6.276, 3.797, 18.158], [5.809, 6.573, 14.903], [7.719, 4.665, 14.107], [4.41, 7.614, 15.722], [1.871, 8.187, 12.097], [6.55, 1.227, 15.288], [0.834, 5.17, 17.812]]}, "run_times": ["melt and quench of 2 cells with the learned potential PET-MAD, 64 runs (168 atoms): 2,176 to 6,065 s each on 4 vCPUs (AMD EPYC, Intel Xeon).", "r²SCAN relaxation in VASP, 128 runs (168 atoms): 936 to 8,833 s each on 16 vCPUs (AMD EPYC, Intel Xeon).", "HSE06 single point in VASP, 4 runs (168 atoms): 1,689 to 2,091 s each on 16 vCPUs (AMD EPYC)."]}